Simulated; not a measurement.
{"formula": "Sr2Rh3Sn5", "space_group": "Ibam", "property": "Mössbauer parameters", "of": {"nucleus": "119Sn"}, "method": {"name": "r²SCAN", "program": "dft", "known_error": "In our tests its isomer shifts missed 27 measured ones by 0.12 mm/s on average, and its splittings were typically a quarter off, and too large for tin(II)."}, "notes": ["The parameters are for atoms at rest. Velocities are for the γ ray of 23.87 keV. The splitting has the sign of eQVzz, for the excited level's tabulated quadrupole moment Q of −132 mb (Stone, IAEA, INDC(NDS)-0833, 2021). A site's number counts its element's sites in the structure's order.", "The isomer shift is against CaSnO₃ or SnO₂, from the density at the nucleus by a straight line that is fitted to the measured shifts of 27 sites. How well it ranks similar crystals hasn't been tested.", "Spin–orbit coupling is left out, which can move the gradients at and beside Sn. In our tests it moved some heavy elements' by next to nothing, and Bi's in Bi₂Se₃ by over half."], "structure": {"cell": {"a": 10.938, "b": 13.292, "c": 6.332}, "sites": [["Sr", "8j", 0.2277, 0.3542, 0], ["Rh", "4a", 0, 0, 0.25], ["Rh", "8j", 0.099, 0.64, 0], ["Sn", "4b", 0.5, 0, 0.25], ["Sn", "8g", 0, 0.2189, 0.25], ["Sn", "8j", 0.1702, 0.0856, 0]], "relaxed_in": "r²SCAN", "starting_structure": "a calculated one from the Alexandria database"}, "values": {"sites": {"Sn1": {"isomer_shift_mm_per_s": 1.81, "quadrupole_splitting_mm_per_s": 1.3, "Vzz_1e21_V_per_m2": -15.7, "asymmetry": 0.05, "Vzz_axis": "along b"}, "Sn2": {"isomer_shift_mm_per_s": 1.9, "quadrupole_splitting_mm_per_s": -0.93, "Vzz_1e21_V_per_m2": 10.9, "asymmetry": 0.42, "Vzz_axis": "at 65° to its shortest bond (to Rh)"}, "Sn3": {"isomer_shift_mm_per_s": 1.92, "quadrupole_splitting_mm_per_s": 1.66, "Vzz_1e21_V_per_m2": -19.9, "asymmetry": 0.24, "Vzz_axis": "at 17° to its shortest bond (to Rh)"}}, "mean_isomer_shift_mm_per_s": 1.89}, "ground_state": {"method": "r²SCAN", "program": "dft", "energy_above_hull_meV_per_atom": 19, "magnetic_order": "none"}, "notes_on_the_results": {"notes": ["By Löwdin's projections, Sn1's valence shell holds 1.34 s and 2.59 p electrons, of which the p orbital along the axis of Vzz holds 0.96 electrons, and the two across it 0.82 each on average; Sn2's valence shell holds 1.33 s and 2.67 p electrons, of which the p orbital along the axis of Vzz holds 0.79 electrons, and the two across it 0.94 each on average; Sn3's valence shell holds 1.34 s and 2.68 p electrons, of which the p orbital along the axis of Vzz holds 1.01 electrons, and the two across it 0.84 each on average. These counts move charge from anions to cations, so they compare only between sites with like neighbours, and to about 0.03 electron. In our tests an imbalance of under 0.2 electron followed the gradient poorly. In a few test crystals an s electron was worth about +3.6 mm/s of shift, and a p electron −0.4."]}, "run_times": {"this_property": ["r²SCAN single point with electric field gradients, 2 runs (20 atoms): 12 s (256 k-points) and 20 s (432 k-points) on 16 vCPUs (AMD EPYC).", "r²SCAN single point (20 atoms, 256 k-points): 59 s on 16 vCPUs (Intel Xeon).", "Together these used 24 vCPU-minutes."]}}